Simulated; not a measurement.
{"series": "Ga on In's site in different crystals, at a charge of 0, as a scatterer of heat", "what_changes": "the host, in order of its own conductivity", "about": "These values are gathered from the members' own records, and the series may have further members that aren't given here. A pair of members is compared in the methods that have both. The methods disagree on it if two put it in opposite orders, each by more than any stated margin, and it's otherwise too close to tell if one is within that margin. Signs are counted likewise. A percentage is null where the mean size is within the margin. Agreement between methods doesn't show that they're right.", "quantities": [{"quantity": "the thermal resistivity that 1e20 defects per cm³ add at 300 K, in m K/kW", "methods_and_checks": ["Each value is from VASP's force constants in that method, our T-matrix for one defect, and phono3py's Boltzmann equation, with our own sum over the three lowest branches. HSE06 and PBEsol take part of their force constants from r²SCAN, so the three aren't independent. Scattering by free carriers is left out, and for dopants that give them the measured added resistivity is typically four times r²SCAN's. For other impurities r²SCAN's is typically off by a factor of 1.6, either way. Both missed our pass mark of 1.5. Defects nearly always lower the conductivity, so the tally of signs says little here."], "members": [{"member": "In2O3", "note": "It's at 8a (0, 0, 0).", "r²SCAN": 2.33, "HSE06": 2.03, "PBEsol": 2.37}, {"member": "InAs", "r²SCAN": 7.96, "HSE06": 6.49, "PBEsol": 9.45}, {"member": "InP", "r²SCAN": 9.56, "HSE06": 8.09, "PBEsol": 10.3}, {"member": "InN", "r²SCAN": 5.14, "HSE06": 4.65, "PBEsol": 5.16}], "agreement": {"all methods": {"on_each_member's_sign": {"agree": 4, "disagree": 0}, "on_each_pair's_order": {"agree": 6, "disagree": 0}}, "HSE06 against r²SCAN": {"on_each_member's_sign": {"agree": 4, "disagree": 0}, "on_each_pair's_order": {"agree": 6, "disagree": 0}, "mean_difference": -0.932, "mean_absolute_difference_as_percent_of_the_mean_size": 14.9, "mean_absolute_difference_in_changes_between_members_as_percent_of_their_mean_size": 18.3}, "PBEsol against r²SCAN": {"on_each_member's_sign": {"agree": 4, "disagree": 0}, "on_each_pair's_order": {"agree": 6, "disagree": 0}, "mean_difference": 0.573, "mean_absolute_difference_as_percent_of_the_mean_size": 9.2, "mean_absolute_difference_in_changes_between_members_as_percent_of_their_mean_size": 20.8}}}, {"quantity": "the fall in the conductivity, as a mean over directions, at 300 K with 1e20 defects per cm³, in per cent", "methods_and_checks": ["Each value is from VASP's force constants in that method, our T-matrix for one defect, and phono3py's Boltzmann equation, with our own sum over the three lowest branches. HSE06 and PBEsol take part of their force constants from r²SCAN, so the three aren't independent. Scattering by free carriers is left out, and for dopants that give them the measured added resistivity is typically four times r²SCAN's. For other impurities r²SCAN's is typically off by a factor of 1.6, either way. Both missed our pass mark of 1.5. Defects nearly always lower the conductivity, so the tally of signs says little here."], "members": [{"member": "In2O3", "note": "It's at 8a (0, 0, 0).", "r²SCAN": 2.9, "HSE06": 2.4, "PBEsol": 2.8}, {"member": "InAs", "r²SCAN": 16.8, "HSE06": 15.6, "PBEsol": 16.9}, {"member": "InP", "r²SCAN": 37.7, "HSE06": 36.2, "PBEsol": 35.1}, {"member": "InN", "r²SCAN": 36.9, "HSE06": 37.3, "PBEsol": 35.9}], "agreement": {"margin": 1.0, "all methods": {"on_each_member's_sign": {"agree": 4, "disagree": 0}, "on_each_pair's_order": {"agree": 5, "disagree": 0, "too_close_to_tell": 1}}, "HSE06 against r²SCAN": {"on_each_member's_sign": {"agree": 4, "disagree": 0}, "on_each_pair's_order": {"agree": 5, "disagree": 0, "too_close_to_tell": 1}, "mean_difference": -0.7, "mean_absolute_difference_as_percent_of_the_mean_size": 3.8, "mean_absolute_difference_in_changes_between_members_as_percent_of_their_mean_size": 5.1}, "PBEsol against r²SCAN": {"on_each_member's_sign": {"agree": 4, "disagree": 0}, "on_each_pair's_order": {"agree": 5, "disagree": 0, "too_close_to_tell": 1}, "mean_difference": -0.9, "mean_absolute_difference_as_percent_of_the_mean_size": 4.0, "mean_absolute_difference_in_changes_between_members_as_percent_of_their_mean_size": 7.2}}}, {"quantity": "the guest's mean stiffness against being moved alone, as a change in per cent from that of the atom that it replaces", "methods_and_checks": ["Each value is from VASP's force constants in that method, our T-matrix for one defect, and phono3py's Boltzmann equation, with our own sum over the three lowest branches. HSE06 and PBEsol take part of their force constants from r²SCAN, so the three aren't independent. Scattering by free carriers is left out, and for dopants that give them the measured added resistivity is typically four times r²SCAN's. For other impurities r²SCAN's is typically off by a factor of 1.6, either way. Both missed our pass mark of 1.5."], "members": [{"member": "In2O3", "note": "It's at 8a (0, 0, 0).", "r²SCAN": -24.0, "HSE06": -27.0, "PBEsol": -26.0}, {"member": "InAs", "r²SCAN": -5.0, "HSE06": -5.0, "PBEsol": -4.0}, {"member": "InP", "r²SCAN": -5.0, "HSE06": -5.0, "PBEsol": -4.0}, {"member": "InN", "r²SCAN": 0.0, "HSE06": -3.0, "PBEsol": -1.0}], "agreement": {"margin": 2.0, "all methods": {"on_each_member's_sign": {"agree": 3, "disagree": 0, "too_close_to_tell": 1}, "on_each_pair's_order": {"agree": 3, "disagree": 0, "too_close_to_tell": 3}}, "HSE06 against r²SCAN": {"on_each_member's_sign": {"agree": 3, "disagree": 0, "too_close_to_tell": 1}, "on_each_pair's_order": {"agree": 3, "disagree": 0, "too_close_to_tell": 3}, "mean_difference": -1.5, "mean_absolute_difference_as_percent_of_the_mean_size": 17.6, "mean_absolute_difference_in_changes_between_members_as_percent_of_their_mean_size": 16.7}, "PBEsol against r²SCAN": {"on_each_member's_sign": {"agree": 3, "disagree": 0, "too_close_to_tell": 1}, "on_each_pair's_order": {"agree": 5, "disagree": 0, "too_close_to_tell": 1}, "mean_difference": -0.25, "mean_absolute_difference_as_percent_of_the_mean_size": 14.7, "mean_absolute_difference_in_changes_between_members_as_percent_of_their_mean_size": 15.3}}}]}